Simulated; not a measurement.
{"formula": "CaGe3Se4", "space_group": "Pm", "property": "orbital make-up of the electronic states", "method": {"name": "r²SCAN+rVV10, with Löwdin's projections of the states", "program": "our DFT code", "known_error": "In our tests on 61 crystals, our DFT code and VASP agreed within 0.05 eV on a centre and 1 point on a share nine times in ten, but another choice of orbitals often changes a share by 10 to 60% of itself, and typically moves a centre by 0.1 eV, or by 0.3 for an early metal's d and 0.7 for a metal's p."}, "notes": ["Our DFT code projects the states on free atoms' orbitals, made orthogonal by Löwdin's method, and our own script averages over energy, so counts and shares are approximate.", "A shell's centre is the mean energy of the middle 80% of its filled states, over all its element's atoms, and its marks are the means around their 10% and 90% points. Its count includes its share of the bonds, so a formally empty shell has one too.", "Energies are from the valence-band top, and states are counted down to −17 eV. A shell may have gaps between its marks, so its centre is a mean and needn't be a level. Weight in a distant band can pull a mark far out, and the centre too.", "The shares of the highest filled and the lowest empty state are means over any states that are degenerate with them. Those within 0.3 eV can differ, since a flatter band nearby can outweigh that state.", "The rest of the states lies in shells that aren't named, such as most elements' outer s, or in no orbital, as between the atoms. Most metals' empty p shells aren't projected on, so their neighbours' counts and shares take in part of that weight.", "The empty d shell of Ca is projected on for the shares, and not for the counts.", "The d shell of Ca is wide enough to take in part of the neighbours' states, so its weight in the filled states can be too high.", "These states are calculated without spin–orbit coupling, which would split Se 4p."], "caution": "The crystal's structure or ground state is in some doubt; see the notes after the results.", "values": {"filled_shells": {"Ge 4s": {"electrons_per_atom": 1.9, "centre_eV": -7.3, "lower_mark_eV": -11.0, "upper_mark_eV": -1.4}, "Ge 4p": {"electrons_per_atom": 2.0, "centre_eV": null, "lower_mark_eV": null, "upper_mark_eV": -1.5}, "Se 4p": {"electrons_per_atom": 4.6, "centre_eV": -3.34, "lower_mark_eV": -6.6, "upper_mark_eV": -1.5}}, "shares_within_0.3_eV_of_the_valence_band_top_percent": {"Se 4p": 52, "Ge 4s": 29, "Ge 4p": 12, "Ca 3d": 4, "the rest": 4}, "shares_within_0.3_eV_of_the_conduction_band_bottom_percent": {"Ge 4p": 70, "Se 4p": 10, "Ge 4s": 3, "Ca 3d": 1, "the rest": 16}, "shares_of_the_highest_filled_state_percent": {"Se 4p": 50, "Ge 4s": 34, "Ge 4p": 7, "Ca 3d": 6, "the rest": 3}, "shares_of_the_lowest_empty_state_percent": {"Ge 4p": 64, "Se 4p": 10, "Ge 4s": 5, "Ca 3d": 3, "the rest": 17}}, "structure": {"cell": {"a": 4.184, "b": 3.975, "c": 11.604, "beta": 90.75}, "sites": [["Ca", "1a", 0, 0, 0], ["Ge", "1a", -0.0306, 0, 0.4973], ["Ge", "1b", 0.5233, 0.5, 0.762], ["Ge", "1b", 0.4927, 0.5, 0.2655], ["Se", "1a", 0.0788, 0, 0.2574], ["Se", "1a", 0.9308, 0, 0.746], ["Se", "1b", 0.5024, 0.5, 0.9868], ["Se", "1b", 0.5601, 0.5, 0.4865]], "relaxed_in": "r²SCAN+rVV10", "starting_structure": "a calculated one from the Open Quantum Materials Database"}, "ground_state": {"method": "r²SCAN+rVV10", "program": "our DFT code", "energy_above_hull_meV_per_atom": 65, "magnetic_order": "none"}, "notes_on_the_results": {"notes": ["Part of Ge 4p lies far down, among the s bands, which pull its lower mark down to −12.5 eV, and can pull its centre too, which comes out at −4.45 eV, so neither is given as a value.", "The remaining notes are on the crystal's structure and ground state.", "The crystal's relaxation moved far from the starting structure.", "At its size, the gap in r²SCAN+rVV10 is typically 20 to 40% too narrow, by our tests, and can be under half the real one."]}, "run_times": {"this_property": ["Our DFT code, r²SCAN+rVV10 single point with density of states, 2 runs (8 atoms, 126 k-points, 910-point k-mesh for the density of states): 32 to 44 s each on 16 vCPUs (AMD EPYC).", "Of these, the runs added for the analysis of the shells (methods run: r²SCAN+rVV10) used 8.5 vCPU-minutes.", "Of these, the runs added for the analysis of the band edges (methods run: r²SCAN+rVV10) used 12 vCPU-minutes.", "A calculation may also rest on runs that weren't added for it."]}}